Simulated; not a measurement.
{"formula": "DyCuAs2", "space_group": "P4/nmm", "property": "Bader charges", "method": {"name": "r²SCAN, with Bader's analysis of the density", "program": "our DFT code", "known_error": "In our tests on ten compounds of lanthanides with 4f in the core, our DFT code's charge on the lanthanide was 0.03 to 0.08 e higher than VASP's, and no other element's differed by more."}, "notes": ["Sites are numbered by element in the order of the structure's list, and are given only where an element's atoms differ by 0.05 e or more.", "A Bader charge is not an oxidation state: in a salt it's usually smaller, and in an alloy it also counts how the atoms share the space.", "Our own script averages the atoms' charges, and gives any maximum of the density on a bond between two like atoms of a non-metal or metalloid to those atoms.", "Electrons between the atoms, as in an electride, count as an atom's unless the density has a maximum there.", "The remaining notes are on the crystal's structure and ground state.", "Dy is calculated as trivalent, with its 4f electrons held in the core, so their moment and levels are left out. Its PAW file is pslibrary's, regenerated with an added f projector that was set by agreement with VASP."], "values": {"mean_charges_e": {"Dy": 1.66, "Cu": 0.11, "As": -0.89}, "charges_of_unlike_sites_e": {"As1": -0.63, "As2": -1.14}, "mean_basin_volumes_Å3": {"Dy": 16.0, "Cu": 12.8, "As": 22.7}}, "structure": {"origin_choice": 2, "cell": {"a": 3.878, "c": 9.87}, "sites": [["Dy", "2c", 0.25, 0.25, 0.2641], ["Cu", "2a", 0.75, 0.25, 0], ["As", "2b", 0.75, 0.25, 0.5], ["As", "2c", 0.25, 0.25, 0.8418]], "relaxed_in": "r²SCAN", "starting_structure": "a measured one from the Crystallography Open Database"}, "ground_state": {"method": "r²SCAN", "program": "our DFT code", "energy_above_hull_meV_per_atom": 0, "magnetic_order_without_4f_moments": "none"}, "run_times": {"this_property": ["Our DFT code, r²SCAN single point with Bader charges (8 atoms, 588 k-points): 23 s on 4 vCPUs (AMD EPYC)."]}}